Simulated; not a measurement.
{"formula": "Na6BaO4", "space_group": "P4_2/nmc", "property": "Bader charges", "method": {"name": "r²SCAN, with Bader's analysis of the density", "program": "our DFT code", "known_error": "In our tests on over 100 crystals, our DFT code's and VASP's mean charges of an element differed by 0.01 e in the median, and by about 0.3 e at most, in perchlorates, where our DFT code's match a calculation with all the electrons."}, "notes": ["A Bader charge is not an oxidation state: in a salt it's usually smaller, and in an alloy it also counts how the atoms share the space.", "Our own script averages the atoms' charges, and gives any maximum of the density on a bond between two like atoms of a non-metal or metalloid to those atoms.", "The remaining notes are on the crystal's structure and ground state.", "The gap in r²SCAN is typically 20 to 30% too narrow, by our tests."], "caution": "The crystal's structure or ground state is in some doubt; see the notes after the results.", "structure": {"origin_choice": 2, "cell": {"a": 8.018, "c": 5.617}, "sites": [["Na", "4d", 0.25, 0.25, 0.2314], ["Na", "8f", 0.5356, 0.4644, 0.25], ["Ba", "2a", 0.75, 0.25, 0.75], ["O", "8g", 0.25, 0.0189, 0.4832]], "relaxed_in": "r²SCAN", "starting_structure": "a calculated one from the Materials Project"}, "values": {"mean_charges_e": {"Na": 0.83, "Ba": 1.36, "O": -1.58}, "mean_basin_volumes_Å3": {"Na": 9.6, "Ba": 29.6, "O": 23.4}}, "ground_state": {"method": "r²SCAN", "program": "our DFT code", "energy_above_hull_meV_per_atom": 32, "magnetic_order": "none"}, "notes_on_the_results": {"notes": ["The remaining notes are on the crystal's structure and ground state.", "Learned potentials relaxed some other structures of this formula and put them higher, and DFT didn't calculate them, so one may still be lower."]}, "run_times": {"this_property": ["Our DFT code, r²SCAN single point with Bader charges (22 atoms, 175 k-points): 38 s on 4 vCPUs (Intel Xeon)."]}}